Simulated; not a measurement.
{"material": "amorphous Ga₆₂In₃₈ oxide", "nominal_atomic_percent": {"Ga": 24.8, "In": 15.2, "O": 60.0}, "how_its_cells_were_made": "The learned potential PET-MAD-S 1.6 cooled 6 melts of about 100 atoms (starting temperature 3200 to 3600 K) at 70 to 80 K/ps, with its pressure corrected to DFT's, to 45% of their starting temperature, and then to 300 K in a few ps. VASP, in r²SCAN+rVV10 without spin, then relaxed each glass's atoms and volume at 0 K. Springs kept the hot anions from pairing. So fast a quench leaves more disorder than a real glass has, and the composition may really crystallise or unmix.", "cell": "Number 6 of 6. One cell's values scatter about the glass's.", "atoms_in_the_cell": {"Ga": 25, "In": 15, "O": 60}, "structure": {"method": "A learned potential's quench, last relaxed in r²SCAN+rVV10 by our DFT code.", "cubic_cell_side_angstrom": 10.756, "positions_angstrom": {"Ga": [[7.39, 8.64, 4.15], [0.89, 0.09, 6.12], [8.49, 0.31, 6.2], [5.01, 10.61, 7.26], [2.34, 1.1, 8.57], [7.18, 7.68, 1.37], [6.03, 1.01, 4.64], [10.15, 6.88, 1.74], [10.39, 4.56, 9.76], [1.97, 8.71, 2.21], [6.2, 3.28, 2.66], [3.21, 4.15, 2.62], [1.51, 8.01, 7.48], [9.0, 2.24, 3.66], [5.41, 6.31, 9.88], [4.61, 6.89, 3.4], [5.45, 2.59, 7.27], [9.71, 7.63, 9.42], [3.99, 0.81, 1.99], [9.71, 1.44, 9.39], [5.52, 4.65, 5.41], [1.64, 2.48, 0.26], [10.64, 3.82, 1.97], [7.94, 4.95, 1.16], [1.22, 9.87, 10.2]], "In": [[2.92, 2.71, 5.66], [2.68, 6.07, 0.39], [3.2, 9.72, 4.68], [8.31, 5.42, 4.31], [10.29, 8.31, 4.63], [4.61, 9.59, 10.61], [7.57, 9.98, 9.29], [1.02, 5.45, 5.06], [10.32, 3.14, 6.7], [2.82, 4.68, 8.32], [5.11, 2.86, 10.5], [9.22, 10.05, 1.4], [0.85, 0.82, 3.01], [7.96, 6.43, 7.34], [4.63, 7.43, 6.93]], "O": [[5.06, 2.74, 5.16], [9.76, 3.16, 8.69], [4.01, 5.74, 2.09], [4.16, 7.52, 10.49], [2.26, 1.48, 1.67], [5.6, 9.76, 8.72], [6.01, 6.63, 8.18], [0.23, 2.85, 3.51], [0.58, 7.22, 6.11], [4.45, 2.84, 2.18], [4.78, 9.27, 6.03], [8.42, 8.31, 8.32], [6.32, 1.01, 6.55], [6.1, 7.96, 2.99], [10.6, 2.87, 0.34], [0.59, 8.48, 9.05], [6.23, 2.62, 8.85], [2.88, 6.82, 7.78], [2.81, 2.63, 9.58], [3.1, 7.93, 3.63], [9.32, 8.01, 0.44], [8.23, 7.4, 5.3], [0.72, 0.86, 9.72], [10.05, 10.06, 5.78], [1.8, 4.19, 1.42], [6.78, 3.57, 0.93], [9.58, 0.76, 2.77], [4.58, 0.31, 3.72], [2.1, 9.55, 6.62], [6.79, 9.22, 0.46], [1.24, 7.28, 1.28], [4.97, 0.88, 0.44], [9.47, 5.92, 8.79], [7.11, 1.91, 3.46], [4.79, 6.35, 5.18], [1.55, 4.04, 6.7], [8.89, 8.78, 3.02], [2.67, 4.35, 4.33], [7.2, 4.87, 6.17], [2.05, 0.93, 4.83], [2.85, 10.23, 9.41], [7.32, 10.28, 4.92], [0.62, 9.87, 1.16], [3.81, 1.3, 7.32], [3.39, 9.74, 1.59], [8.82, 3.91, 2.74], [4.36, 4.14, 7.01], [9.08, 1.94, 5.51], [8.69, 0.46, 10.57], [8.24, 6.41, 2.32], [1.34, 5.24, 9.65], [6.9, 6.25, 0.18], [6.27, 4.82, 3.64], [9.84, 5.23, 0.73], [8.75, 0.49, 8.0], [4.24, 4.85, 10.03], [1.13, 9.53, 3.71], [10.64, 6.47, 3.51], [9.86, 4.8, 5.58], [1.0, 1.51, 7.24]]}}, "density": {"method": "The volume that VASP's r²SCAN+rVV10 gave after the learned potential's quench.", "known_error": "It was 4% from the measured density (root mean square) in 45 oxide glasses and dense films.", "g_per_cm3": 5.9}, "thermal_conductivity": {"method": "Calculated by the harmonic theory of Allen and Feldman, in r²SCAN+rVV10 without spin, by our plane-wave PAW DFT code. That relaxed the cell's atoms again at its volume, to 0.003 eV/Å, and found its force constants by perturbation theory, at 500 eV and Γ. They were interpolated to 4×4×4 wavevectors, with the long-ranged forces of the Born charges. A mode's diffusivity sums its couplings to the others by the heat flux, and we gave that sum's delta function a Gaussian's standard deviation of 1 meV, which is four spacings of the lower half of the modes. The modes have Bose–Einstein statistics, and the structure is frozen at every temperature. Anharmonicity, the long free paths of sound waves, any electrons' heat and a film's interfaces are left out.", "known_error": "It usually reads low, and it failed its check on films. For about 55 bulk oxide glasses at room temperature, it gave a median 0.8 of the measured value, and 0.65 to 1.1 for eight in ten. About a quarter of those were measured as diffusivities, which we multiplied by our own heat capacities. For 19 oxide and nitride films the median was 0.8 too, but that range was 0.5 to 1.6, and it predicted the changes between one laboratory's films no better than assuming none. In–Zn and In–Ga–Zn oxides read 0.45 to 0.75, and no oxide of Hf or Zr could be checked. Other temperatures are nearly unchecked, and the cold values can be much lower still, as Si₃N₄'s was at 100 K.", "at_300_k_w_per_m_k": 0.797, "along_x_y_and_z_at_300_k_w_per_m_k": [0.743, 0.821, 0.826], "by_temperature_w_per_m_k": {"100 K": 0.451, "150 K": 0.591, "200 K": 0.686, "250 K": 0.751, "300 K": 0.797, "400 K": 0.854, "500 K": 0.885, "600 K": 0.903}}, "dielectric_response": {"method": "Perturbation theory in r²SCAN+rVV10 by our DFT code, on a shifted 2×2×2 mesh, with the ions' part from the harmonic modes at Γ. One soft mode can dominate that part in a cell.", "known_error": "These weren't themselves checked against measurements. In 356 oxide cells both constants were a median 2% above those of a method in VASP, whose static constant erred by about 25% against measured oxides. That one was 1.6 to 1.8 times too high for five of nine films with much La or Zr, and only 0.4 to 0.6 of the four highest measured constants, those of Nb₂O₅, SrTa₂O₆, LaLuO₃ and a bismuth borate.", "electronic_dielectric_constant": 3.91, "static_dielectric_constant": 13.5, "mean_born_charges_e": {"Ga": 2.94, "In": 3.26, "O": -2.04}}, "run_times": ["r²SCAN+rVV10 relaxation, perturbation theory with a field and Allen–Feldman sums in our DFT code (100 atoms): 691 s on 16 vCPUs (AMD EPYC)."]}